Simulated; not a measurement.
{"material": "amorphous SiO₂/largely crystalline HfO₂ with an oxide layer of 75% Na and 25% Ga", "family": "dipole layers between amorphous silica and largely crystalline hafnia", "design": {"dopant": "Ga", "codopant": "Na", "share": 75}, "added_cations_1e14_per_cm2": {"Ga": 1.81, "Na": 5.44}, "method": "Learned potentials made this structure. NEP89 quenched the two films, and PET-MAD relaxed them, and then, with every mass set to 25 u, melted the middle of the stack at 5000 K, held it at 3200 K for 4.5 ps, cooled it to 1400 K in 9 ps and then to 100 K, and relaxed it. r²SCAN at 500 eV (PAW, Γ point, dipole correction) then relaxed it for up to 12 steps, towards 0.12 eV/Å. Atoms tagged 0 stayed where the potentials put them, and those tagged 2 moved as one body. The undoped stacks' and crystalline oxides' values were calculated beforehand in the DFT code, with the same PAW files. A threshold shift is the vacuum step of a blank, which is the same stack with a layer of HfO₂, less this stack's.", "check_against_measurements": "This method missed its check: for six elements, differences between mean shifts were 0.32 V off, where 0.25 was allowed and predicting no change gives 0.44. That supports a large change's direction, and not its size. The other quantities are unchecked. No measured shift was compared for Ga. No measured shift was compared for Na.", "limits": "There is no silicon channel, gate metal or fixed charge, and the layer was put at the interface by hand. The potentials have no explicit long-range electrostatics. PET-MAD's energies favour large dipoles more than r²SCAN's do, so it probably exaggerates differences between layers. The slab's free faces can set its gap. The melt's height is fixed by an assumed volume for each oxide, which the added thickness mostly repeats.", "note": "This is one small glass. Its step scatters from glass to glass by 0.6 to 1.2 V, depending on the layer, so only the mean of many is a prediction. A state's shares are as the DFT code divides it among the atoms, and another division would give other shares.", "zero_of_the_shifts": "The blank only adds HfO₂ to HfO₂, which should shift nothing, yet its vacuum step lies 0.26 ± 0.05 V from that of the stack with no layer, for an unknown cause. So the zero of these shifts is unsure by about that much, and those from the blank were mostly more negative than the measured ones.", "threshold_shift_of_all_cells_V": {"mean": -1.174, "standard_error": 0.081, "cells": 125, "mean_from_the_stack_with_no_layer": -0.91}, "r2SCAN": {"vacuum_step_hafnia_less_silica_eV": 1.15, "slab_gap_eV": 2.925, "highest_filled_state_shares": {"O": 0.96, "Si": 0.0, "Hf": 0.04, "Ga": 0.0, "Na": 0.0}, "lowest_empty_state_shares": {"O": 0.67, "Si": 0.22, "Hf": 0.03, "Ga": 0.02, "Na": 0.06}, "threshold_shift_V": -2.734, "largest_force_left_eV_per_angstrom": 0.09, "dopants": {"Ga": {"effective_coordination_number": 3.94, "oxygen_bond_angstrom": 1.86, "share_of_its_oxygens_on_Si": 0.38, "share_of_its_oxygens_on_Hf": 0.62}, "Na": {"effective_coordination_number": 4.05, "oxygen_bond_angstrom": 2.372, "share_of_its_oxygens_on_Si": 0.39, "share_of_its_oxygens_on_Hf": 0.7}}, "Si_O_Si_bridges": 44, "oxygens_on_one_Si": 8, "O_O_bonds": 0}, "structure_from_the_learned_potentials": {"cell_angstrom": [10.5, 10.5, 28.0], "elements": "O O Si O O O O Si O O O Si O O O Si O Si Si O O O O O O O Si O Si Si O O O Si O O Si O Si O Si O O O O Si O O Si O Si O O O O Si O O Si O O Si Si O O Si Si O Si Si O O O Hf O Hf O Hf Hf Hf Hf Hf O O O O O Hf O O O O O O O Hf O Hf O Hf O Hf O O Hf O Hf O Hf O O O Hf O O O O Hf O O O O O Hf O Hf Hf O O O Hf O Hf O O O O Hf O Hf O O O O O O Ga Ga Na Na O Na O Na O O Na Na", "tags": "01110110011110011111010011011001010100000110011000001100011110110000110111122212122222121112121122212221112212111122212212121121121111112222212111111111111111", "positions_angstrom": [[8.967, 6.445, 8.118], [8.263, 10.02, 13.193], [1.575, 3.138, 11.816], [5.118, 6.705, 9.672], [9.405, 0.626, 8.004], [6.086, 6.781, 12.16], [9.274, 4.971, 10.282], [9.169, 3.607, 6.249], [5.308, 5.463, 5.29], [5.448, 3.246, 14.187], [9.366, 7.591, 12.763], [8.902, 6.408, 13.788], [5.042, 8.86, 10.967], [7.286, 8.563, 7.881], [1.901, 3.538, 7.531], [1.244, 0.144, 11.438], [6.756, 2.172, 9.555], [2.067, 4.326, 8.922], [9.814, 10.393, 9.358], [2.87, 9.264, 9.477], [4.008, 9.13, 7.37], [3.626, 4.734, 9.096], [6.119, 5.39, 7.723], [0.86, 5.498, 8.791], [2.718, 10.054, 11.782], [8.729, 0.438, 10.414], [3.455, 10.267, 8.366], [8.471, 2.792, 11.571], [3.377, 8.765, 10.931], [6.698, 5.622, 6.171], [3.082, 10.198, 5.208], [0.788, 0.306, 9.877], [2.336, 0.606, 7.542], [9.617, 9.181, 13.176], [7.866, 4.524, 5.824], [1.166, 1.593, 12.13], [9.377, 0.523, 6.377], [7.292, 7.122, 5.815], [1.704, 3.716, 5.928], [3.676, 7.601, 5.075], [1.979, 0.696, 5.947], [0.135, 9.601, 11.963], [2.731, 7.437, 11.461], [3.804, 6.419, 7.255], [4.608, 0.813, 8.889], [5.964, 7.142, 13.753], [6.4, 0.901, 11.508], [8.884, 2.026, 5.924], [8.414, 7.812, 8.792], [9.402, 3.874, 7.834], [4.685, 5.792, 8.446], [0.396, 0.261, 5.799], [1.743, 3.412, 10.222], [2.741, 3.499, 12.879], [2.661, 4.949, 5.365], [9.754, 5.168, 8.739], [0.123, 4.007, 5.566], [0.281, 4.029, 12.232], [7.718, 1.614, 10.768], [2.336, 7.286, 14.936], [7.534, 7.642, 10.175], [7.172, 8.71, 6.247], [9.255, 4.204, 11.722], [4.387, 2.445, 11.052], [8.358, 9.813, 5.878], [4.127, 9.036, 5.754], [3.829, 6.07, 5.672], [2.122, 2.226, 5.371], [5.998, 7.527, 10.734], [5.348, 1.549, 10.17], [5.762, 9.239, 5.582], [9.692, 8.758, 9.179], [10.02, 6.278, 14.945], [5.543, 2.804, 16.105], [5.28, 7.733, 16.696], [3.786, 9.432, 21.39], [0.284, 5.551, 22.87], [2.033, 1.596, 22.494], [5.513, 8.502, 18.581], [7.281, 4.188, 21.4], [5.453, 5.305, 18.853], [2.034, 6.848, 22.498], [9.024, 5.599, 20.919], [7.286, 7.996, 22.925], [9.022, 0.348, 20.907], [0.284, 7.994, 22.921], [3.63, 9.437, 19.242], [0.283, 4.185, 21.396], [8.898, 4.693, 17.056], [1.866, 1.528, 18.353], [7.032, 2.424, 17.458], [5.536, 8.318, 21.11], [9.163, 1.494, 18.351], [2.033, 5.598, 20.915], [0.562, 9.088, 19.167], [0.954, 8.253, 15.953], [7.281, 2.743, 22.923], [7.283, 9.434, 21.391], [9.03, 3.072, 21.107], [6.353, 0.078, 13.707], [9.033, 8.318, 21.107], [0.282, 9.433, 21.392], [7.278, 0.301, 22.865], [0.321, 6.986, 17.429], [3.818, 6.57, 16.24], [0.242, 3.978, 19.177], [9.029, 1.598, 22.493], [5.532, 3.072, 21.109], [0.147, 0.17, 18.066], [5.535, 5.6, 20.917], [3.804, 4.032, 19.267], [5.68, 8.738, 13.906], [2.024, 3.628, 18.321], [5.335, 10.324, 17.474], [3.785, 0.298, 22.864], [2.035, 3.069, 21.104], [0.284, 2.742, 22.916], [8.756, 3.445, 18.538], [5.531, 0.349, 20.905], [3.784, 7.993, 22.921], [7.143, 4.23, 19.333], [2.034, 8.319, 21.106], [2.733, 8.279, 17.193], [5.535, 6.847, 22.503], [7.225, 9.545, 19.062], [3.306, 0.198, 17.627], [5.531, 1.594, 22.494], [7.44, 6.805, 14.411], [4.143, 6.942, 19.138], [0.275, 0.301, 22.863], [7.452, 0.392, 17.461], [6.727, 6.841, 18.634], [2.192, 7.404, 18.903], [9.166, 9.851, 16.99], [3.842, 1.952, 16.61], [4.778, 6.295, 14.406], [7.28, 5.552, 22.881], [9.032, 6.849, 22.503], [3.78, 2.741, 22.923], [3.784, 4.185, 21.397], [2.031, 0.346, 20.911], [1.141, 3.853, 16.483], [3.783, 5.551, 22.872], [2.511, 5.692, 17.684], [5.189, 4.758, 16.831], [4.479, 0.782, 13.561], [4.365, 2.502, 12.924], [0.028, 5.321, 16.526], [2.002, 2.33, 15.085], [3.003, 5.892, 13.031], [6.754, 0.855, 15.458], [3.356, 9.255, 13.887], [0.014, 9.211, 14.489], [8.929, 7.557, 18.936], [1.518, 10.262, 16.532], [8.597, 5.099, 12.872], [0.518, 7.385, 10.898], [7.241, 6.222, 16.529]]}, "structure_after_r2SCAN": {"cell_angstrom": [10.5, 10.5, 28.0], "elements": "O O Si O O O O Si O O O Si O O O Si O Si Si O O O O O O O Si O Si Si O O O Si O O Si O Si O Si O O O O Si O O Si O Si O O O O Si O O Si O O Si Si O O Si Si O Si Si O O O Hf O Hf O Hf Hf Hf Hf Hf O O O O O Hf O O O O O O O Hf O Hf O Hf O Hf O O Hf O Hf O Hf O O O Hf O O O O Hf O O O O O Hf O Hf Hf O O O Hf O Hf O O O O Hf O Hf O O O O O O Ga Ga Na Na O Na O Na O O Na Na", "tags": "01110110011110011111010011011001010100000110011000001100011110110000110111122212122222121112121122212221112212111122212212121121121111112222212111111111111111", "positions_angstrom": [[8.967, 6.445, 8.118], [8.122, 10.13, 13.073], [1.497, 3.155, 11.817], [5.106, 6.724, 9.646], [9.405, 0.626, 8.004], [6.012, 6.799, 12.141], [9.236, 4.972, 10.261], [9.169, 3.607, 6.249], [5.308, 5.463, 5.29], [5.373, 3.315, 14.134], [9.169, 7.661, 12.72], [8.737, 6.46, 13.747], [4.989, 8.876, 10.932], [7.286, 8.563, 7.881], [1.901, 3.538, 7.531], [1.171, 0.152, 11.458], [6.707, 2.239, 9.538], [2.057, 4.322, 8.931], [9.783, 10.405, 9.375], [2.837, 9.285, 9.466], [4.008, 9.13, 7.37], [3.619, 4.731, 9.083], [6.119, 5.39, 7.723], [0.86, 5.498, 8.791], [2.629, 10.022, 11.789], [8.661, 0.465, 10.376], [3.455, 10.267, 8.366], [8.408, 2.807, 11.56], [3.324, 8.765, 10.923], [6.698, 5.622, 6.171], [3.082, 10.198, 5.208], [0.749, 0.334, 9.888], [2.336, 0.606, 7.542], [9.445, 9.248, 13.126], [7.866, 4.524, 5.824], [1.106, 1.607, 12.14], [9.377, 0.523, 6.377], [7.292, 7.122, 5.815], [1.704, 3.716, 5.928], [3.676, 7.601, 5.075], [1.979, 0.696, 5.947], [0.028, 9.626, 11.94], [2.682, 7.421, 11.412], [3.804, 6.419, 7.255], [4.608, 0.813, 8.889], [5.811, 7.179, 13.726], [6.322, 0.932, 11.453], [8.884, 2.026, 5.924], [8.414, 7.812, 8.792], [9.402, 3.874, 7.834], [4.685, 5.792, 8.446], [0.396, 0.261, 5.799], [1.688, 3.412, 10.216], [2.658, 3.558, 12.853], [2.661, 4.949, 5.365], [9.754, 5.168, 8.739], [0.123, 4.007, 5.566], [0.199, 4.042, 12.221], [7.655, 1.641, 10.745], [2.121, 7.375, 14.876], [7.505, 7.65, 10.16], [7.172, 8.71, 6.247], [9.174, 4.228, 11.714], [4.315, 2.489, 11.012], [8.358, 9.813, 5.878], [4.127, 9.036, 5.754], [3.829, 6.07, 5.672], [2.122, 2.226, 5.371], [5.963, 7.552, 10.725], [5.306, 1.6, 10.163], [5.762, 9.239, 5.582], [9.678, 8.769, 9.182], [9.877, 6.329, 14.866], [5.322, 2.95, 16.077], [5.02, 7.875, 16.628], [3.513, 9.584, 21.327], [0.012, 5.702, 22.807], [1.76, 1.747, 22.431], [5.263, 8.644, 18.536], [7.009, 4.34, 21.337], [5.204, 5.443, 18.816], [1.762, 6.999, 22.435], [8.752, 5.75, 20.856], [7.014, 8.148, 22.862], [8.749, 0.499, 20.844], [0.011, 8.145, 22.858], [3.353, 9.562, 19.174], [0.011, 4.336, 21.333], [8.665, 4.802, 16.992], [1.645, 1.681, 18.265], [6.785, 2.549, 17.405], [5.264, 8.469, 21.046], [8.947, 1.642, 18.263], [1.76, 5.749, 20.852], [0.332, 9.221, 19.087], [0.747, 8.355, 15.918], [7.009, 2.895, 22.86], [7.011, 9.586, 21.328], [8.758, 3.223, 21.044], [6.228, 0.13, 13.685], [8.76, 8.469, 21.043], [0.01, 9.585, 21.329], [7.006, 0.453, 22.802], [0.054, 7.114, 17.359], [3.583, 6.679, 16.213], [-0.027, 4.136, 19.121], [8.757, 1.749, 22.43], [5.26, 3.223, 21.046], [-0.078, 0.313, 17.998], [5.263, 5.752, 20.854], [3.554, 4.175, 19.208], [5.575, 8.782, 13.844], [1.768, 3.778, 18.307], [5.09, 10.451, 17.433], [3.513, 0.45, 22.8], [1.763, 3.22, 21.041], [0.012, 2.893, 22.853], [8.505, 3.579, 18.496], [5.258, 0.5, 20.842], [3.512, 8.144, 22.858], [6.88, 4.368, 19.26], [1.762, 8.47, 21.043], [2.483, 8.406, 17.131], [5.263, 6.999, 22.44], [6.981, 9.677, 19.02], [3.072, 0.328, 17.573], [5.259, 1.746, 22.43], [7.279, 6.817, 14.396], [3.886, 7.081, 19.048], [0.003, 0.452, 22.8], [7.245, 0.51, 17.43], [6.467, 6.987, 18.57], [1.939, 7.568, 18.884], [8.941, 9.969, 16.955], [3.634, 2.049, 16.487], [4.59, 6.378, 14.36], [7.008, 5.703, 22.818], [8.76, 7.0, 22.439], [3.508, 2.892, 22.86], [3.511, 4.336, 21.334], [1.758, 0.497, 20.848], [0.912, 3.95, 16.451], [3.511, 5.702, 22.809], [2.238, 5.83, 17.641], [4.924, 4.885, 16.774], [4.376, 0.84, 13.472], [4.276, 2.576, 12.896], [-0.187, 5.423, 16.501], [1.67, 2.291, 15.163], [2.794, 5.944, 13.082], [6.606, 0.873, 15.428], [3.275, 9.318, 13.953], [-0.214, 9.307, 14.462], [8.66, 7.729, 18.872], [1.275, 10.4, 16.456], [8.484, 5.145, 12.817], [0.449, 7.415, 11.044], [7.006, 6.32, 16.518]]}, "run_times": ["melt and quench of 2 cells with the learned potential PET-MAD, 64 runs (158 atoms): 2,685 to 6,241 s each on 4 vCPUs (AMD EPYC, Intel Xeon).", "r²SCAN relaxation, 125 runs (158 atoms): 138 to 780 s each on 16 vCPUs (AMD EPYC, Intel Xeon).", "HSE06 single point, 4 runs (158 atoms): 514 to 1,085 s each on 16 vCPUs (AMD EPYC, Intel Xeon)."]}